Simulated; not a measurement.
{"formula": "Au8Ga", "space_group": "Immm", "property": "Mössbauer parameters", "of": {"nucleus": "197Au"}, "method": {"name": "r²SCAN", "program": "dft", "known_error": "Those of linear gold(I) were 11 to 38% too small, and those of square-planar gold(III) up to 1.9 mm/s off, most of all where the measured one is near zero."}, "notes": ["Spin–orbit coupling is left out, which can move the gradients at and beside Au. In our tests it moved some heavy elements' by next to nothing, and Bi's in Bi₂Se₃ by over half."], "values": {"sites": {"Au1": {"isomer_shift_mm_per_s": null, "quadrupole_splitting_mm_per_s": 0.55, "Vzz_1e21_V_per_m2": 4.92, "asymmetry": 0.61, "Vzz_axis": "along b (along its bonds to Au and Ga)"}, "Au2": {"isomer_shift_mm_per_s": null, "quadrupole_splitting_mm_per_s": 0.58, "Vzz_1e21_V_per_m2": 5.36, "asymmetry": 0.3, "Vzz_axis": "along c (along its bonds to Au and Ga)"}, "Au3": {"isomer_shift_mm_per_s": null, "quadrupole_splitting_mm_per_s": -0.78, "Vzz_1e21_V_per_m2": -7.3, "asymmetry": 0.09, "Vzz_axis": "at 41° to its shortest bond (to Au)"}}}, "structure": {"cell": {"a": 4.083, "b": 8.696, "c": 8.794}, "sites": [["Au", "4g", 0, 0.3302, 0], ["Au", "4i", 0, 0, 0.3311], ["Au", "8l", 0, 0.3367, 0.3369], ["Ga", "2a", 0, 0, 0]], "relaxed_in": "r²SCAN", "starting_structure": "a calculated one from the Alexandria database"}, "ground_state": {"method": "r²SCAN", "program": "dft", "energy_above_hull_meV_per_atom": 35, "magnetic_order": "none"}, "notes_on_the_results": {"notes": ["The parameters are for atoms at rest. Velocities are for the γ ray of 77.3 keV. The splitting has the sign of eQVzz, for the ground level's tabulated quadrupole moment Q of +547 mb (Stone, IAEA, INDC(NDS)-0833, 2021). A site's number counts its element's sites in the structure's order.", "At Au1 the isomer shift comes out as −0.75 mm/s.", "At Au2 the isomer shift comes out as −0.78 mm/s.", "At Au3 the isomer shift comes out as −0.38 mm/s.", "By Löwdin's projections in the DFT code, Au1's d orbitals hold 9.75 electrons, and dxy + dx²−y² − (dxz + dyz)/2 − dz² is +0.02, with z along the axis of Vzz; Au2's d orbitals hold 9.76 electrons, and dxy + dx²−y² − (dxz + dyz)/2 − dz² is +0.02, with z along the axis of Vzz; Au3's d orbitals hold 9.74 electrons, and dxy + dx²−y² − (dxz + dyz)/2 − dz² is −0.02, with z along the axis of Vzz. These counts move charge from anions to cations, so they compare only between sites with like neighbours, and to about 0.03 electron. A positive imbalance makes Vzz more positive, but uneven p orbitals, which aren't counted, often outweigh it.", "The isomer shift is against a source in Pt, from the density at the nucleus by a straight line that is fitted to the measured shifts of 12 sites. It misses those by nearly a fifth of their range, so the shift isn't given as a value.", "The remaining notes are on the crystal's structure and ground state.", "The crystal's relaxation began in space group C2/m with 9 atoms in the primitive cell, and ended within 0.03 Å of the higher symmetry of space group Immm."]}, "run_times": {"this_property": ["r²SCAN single point with electric field gradients (9 atoms, 2,560 k-points): 41 s on 16 vCPUs (Intel Xeon).", "r²SCAN single point with electric field gradients on a coarser k-mesh as a check (9 atoms, 1,296 k-points): 27 s on 16 vCPUs (Intel Xeon).", "r²SCAN single point (9 atoms, 576 k-points): 19 s on 16 vCPUs (AMD EPYC).", "Together these used 23 vCPU-minutes."]}}